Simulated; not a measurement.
{"formula": "BaPtF6", "space_group": "R-3m", "property": "band gap under pressure", "method": {"name": "r²SCAN, from cells of slightly less and more volume with the shape and atoms relaxed, at 0 K", "program": "dft", "known_error": "In our tests of r²SCAN on nine mostly stiff crystals without moments, the gap's dE/d ln V was on average 1.0 eV from the measured one and its dE/dP 7 meV per GPa, though a soft crystal's error per GPa can be many times that."}, "notes": ["The slopes leave out spin–orbit coupling, which can change them.", "The remaining notes are on the crystal's structure and ground state.", "In our tests on compounds of Rh, Ir, Pd, Pt or Au with oxygen or a halogen, the gap in r²SCAN was typically 30 to 50% narrower than HSE06's, which may itself be too wide.", "With spin–orbit coupling a gap in r²SCAN is usually too narrow, so it needn't be nearer the real one than the gap without."], "caution": "Some of these results are doubtful; see the notes after them.", "values": {"gap_slope_with_pressure_meV_per_GPa": 6.3, "gap_slope_with_log_volume_eV": -0.36, "least_direct_gap_slope_with_log_volume_eV": -0.77, "hydrostatic_bulk_modulus_GPa": 57.0}, "structure": {"cell": {"a": 7.488, "c": 7.263}, "sites": [["Ba", "3a", 0, 0, 0], ["Pt", "3b", 0, 0, 0.5], ["F", "18h", 0.117, 0.883, 0.6671]], "relaxed_in": "r²SCAN", "starting_structure": "a calculated one from the Open Quantum Materials Database"}, "ground_state": {"method": "r²SCAN", "program": "dft", "energy_above_hull_meV_per_atom": 5, "band_gap_eV": 3.11, "band_gap_with_spin_orbit_eV": 2.86, "magnetic_order": "none"}, "notes_on_the_results": {"notes": ["With 2% less and more volume (steps of 0.02 in ln V), and the shape and atoms relaxed, the pressure changes by +1.22 and −1.06 GPa, which is a bulk modulus of 57.0 GPa. Each 1% of volume changes a by 0.37% and c by 0.25%.", "The r²SCAN gap changes by +8 meV when squeezed and by −6 meV when stretched, so dE/d ln V is −0.36 eV and dE/dP is 6.3 meV per GPa.", "The least direct gap changes by +17 meV when squeezed and by −14 meV when stretched, so its dE/d ln V is −0.77 eV and its dE/dP is 13.5 meV per GPa.", "A slope of under 1 eV in the volume is within the method's error, so even its sign is unsure.", "The remaining notes are on the crystal's structure and ground state.", "The crystal lies 5 meV per atom above another structure of this formula, one from OQMD in space group R-3."]}, "run_times": {"this_property": ["r²SCAN relaxation in a fixed cell, 5 runs (8 atoms, 320 k-points): from 8 s (1 step) to 12 s (3 steps) on 4 vCPUs (AMD EPYC), summing to 49 s.", "r²SCAN single point with band energies, 3 runs (8 atoms, 100 k-points, bands at 28 k-points): 6 to 8 s each on 4 vCPUs (AMD EPYC), summing to 21 s.", "Together these used 4.7 vCPU-minutes."]}}